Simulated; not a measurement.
{"formula": "CuGaTe2", "space_group": "I-42d", "property": "relaxed structure and ground state", "method": {"name": "r²SCAN", "program": "ABINIT 10.8.3", "in_general": "The crystal is relaxed with density functional theory in ABINIT, a plane-wave PAW code, using r²SCAN, a meta-GGA functional, with spin. DFT starts from a learned potential's guess (PET-MAD or PET-OMat) where that lies near the starting structure, and from the starting structure too where the guess goes far. A few collinear magnetic orders are tried wherever a moment survives, and the relaxation keeps the starting symmetry unless such an order lowers it. All this is at 0 K, for perfectly ordered crystals, without zero-point energy, spin–orbit coupling, a Hubbard U or long-range dispersion forces. ABINIT's PAW files are the JTH set, which was made with PBE.", "caveats": ["Spin–orbit coupling, which is left out, may narrow this gap. In our tests on 257 tellurides, pooled over methods from PBE and r²SCAN to hybrids and G₀W₀, it took 0.2 eV off the gap in the median, and up to 0.6."]}, "values": {"volume_Å3_per_atom": 27.48, "density_g_per_cm3": 5.87, "formation_energy_eV_per_atom": -0.338, "band_gap_eV": 0.69, "least_direct_gap_eV": 0.69, "magnetic_order": "none"}, "structure": {"cell": {"a": 6.046, "c": 12.029}, "sites": [["Cu", "4a", 0, 0, 0], ["Ga", "4b", 0, 0, 0.5], ["Te", "8d", 0.2397, 0.25, 0.125]], "relaxed_in": "r²SCAN", "starting_structure": "a calculated one from the Materials Project", "before_relaxation": {"space_group": "I-42d", "cell": {"a": 6.025, "c": 12.025}, "sites": [["Cu", "4a", 0, 0, 0], ["Ga", "4b", 0, 0, 0.5], ["Te", "8d", 0.2386, 0.25, 0.125]]}}, "measured": ["Measured at an unlisted temperature: a = 5.994 Å and c = 11.910 Å (Hahn et al., Zeitschrift für anorganische und allgemeine Chemie 271, 153, 1953; COD 1542204). The relaxed volume is 2.8% larger. Only the cell is compared, since that entry's coordinates are uncertain."], "notes_on_the_results": {"notes": ["Relaxed CuGaTe₂: space group I-42d, 8 atoms in the primitive cell, 27.48 Å³ per atom, 5.87 g/cm³", "Neighbours: Cu has 4 Te at 2.58 Å [CuTe₄ tetrahedron]. Ga has 4 Te at 2.65 Å [GaTe₄ tetrahedron]. Te has 2 Cu at 2.58 Å and 2 Ga at 2.65 Å.", "Formation energy: −0.338 eV per atom, from fcc Cu (space group Fm-3m), α-Ga (space group Cmce) and trigonal Te (space group P3_121).", "Magnetism: no moments survive from a start with parallel spins.", "Band gap (r²SCAN): 0.69 eV, direct, at Γ. Spin–orbit coupling, which is left out, may narrow this gap. In our tests on 257 tellurides, pooled over methods from PBE and r²SCAN to hybrids and G₀W₀, it took 0.2 eV off the gap in the median, and up to 0.6."]}, "run_times": {"this_calculation": ["ABINIT, r²SCAN single point, 3 runs (8 atoms): from 2.6 min (5×5×5 k-mesh) to 4.2 min (3×3×3 k-mesh, spin-polarised, light settings) on 16 vCPUs (AMD EPYC), summing to 9.9 min.", "The learned potential PET-OMat, finite-difference Hessian to precondition DFT's relaxation (8 atoms): 15 s on 4 vCPUs (Intel Xeon).", "ABINIT, r²SCAN relaxation (8 atoms, 75 k-points, 3 steps): 7.7 min on 16 vCPUs (AMD EPYC).", "ABINIT, r²SCAN single point with band energies (8 atoms, 5×5×5 k-mesh, bands at 73 k-points): 4.6 min on 16 vCPUs (AMD EPYC).", "Together these used 5.9 vCPU-hours."]}}